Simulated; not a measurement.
{"formula": "Ga4AlSb5", "space_group": "R3m", "property": "point defect", "of": {"defect": "Mg on Ga's site", "site": ["Ga", "3a", 0, 0, 0.2004]}, "method": {"name": "r²SCAN+rVV10 supercell at one k-point, searched from several starting structures in PBEsol, corrected for its size, and set against HSE06's band edges", "program": "VASP 6.6.1, with our DFT code for the band edges and the permittivity, and pydefect 0.10.1 for the correction", "known_error": "Twenty-four acceptors' levels were 0.26 eV from measured ones on average, and mostly too deep; formation energies were 0.5 eV off for Schottky and Frenkel pairs, nearly all in halides, and a like calculation of neutral oxygen vacancies was 0.8 eV off."}, "notes": ["Only the nearest neighbours are listed, so longer bonds may be left out.", "The remaining notes are on the crystal's structure and ground state.", "Without spin–orbit coupling, a narrow gap in r²SCAN+rVV10 of a compound of Sb, Te, Hg or Tl can be too wide as well as too narrow.", "With spin–orbit coupling a gap in r²SCAN+rVV10 is usually too narrow, so it needn't be nearer the real one than the gap without."], "values": {"host_band_gap_eV": 0.96, "stable_charges": [0, -1], "transition_levels": [{"charges": "0/-1", "above_valence_band_eV": 0.02, "below_conduction_band_eV": 0.94, "kind": "shallow acceptor"}], "formation_energy_with_fermi_level_at_valence_band_top_eV": {"0": 0.79, "-1": 0.8}, "formation_energy_with_fermi_level_in_mid_gap_eV": 0.32, "growth_for_these_energies": {"favours_the_defect": "most", "chemical_potentials_from_elements_at_0_K_eV": {"Mg": -0.82, "Ga": -0.41}, "in_equilibrium_with": ["elemental Sb", "solid GaSb from the Materials Project", "solid Mg₃Sb₂ from the Materials Project"]}}, "structure": {"cell": {"a": 4.325, "c": 52.961}, "sites": [["Ga", "3a", 0, 0, 0], ["Ga", "3a", 0, 0, 0.2004], ["Ga", "3a", 0, 0, 0.3998], ["Ga", "3a", 0, 0, 0.6002], ["Al", "3a", 0, 0, 0.8], ["Sb", "3a", 0, 0, 0.0499], ["Sb", "3a", 0, 0, 0.2503], ["Sb", "3a", 0, 0, 0.4498], ["Sb", "3a", 0, 0, 0.6501], ["Sb", "3a", 0, 0, 0.8504]], "relaxed_in": "r²SCAN+rVV10", "starting_structure": "a guess, made by putting other elements into another crystal's structure, and relaxing or resizing it with learned potentials"}, "ground_state": {"method": "r²SCAN+rVV10", "program": "our DFT code", "energy_above_hull_meV_per_atom": 1, "magnetic_order": "none"}, "notes_on_the_results": {"notes": ["Charges from +1 to −1 were calculated, in a supercell of 70 atoms whose images lie 11.4 Å apart. There, at one mean-value k-point, away from Γ, VASP relaxed ten defect structures with PBEsol, and then, with r²SCAN+rVV10, the best at each charge that the defect held. A relaxation stops, often at its first step in the second functional, once it is predicted to gain under 4 meV more in the first or 8 meV in the second, and that gain is counted. One that runs out of steps may have up to 50 meV left. The size correction (after Kumagai and Oba) uses a static permittivity of 15.0 to 15.2 by axis. Of three sites it is on the one that is lowest at a charge of −1, by 0.03 and 0.03 eV in PBEsol. Its other charges were started only there, and on another site its levels may differ. Of the four sites that Ga has, only three were calculated.", "Aligned by the mean electrostatic potential, HSE06's valence-band top lies 0.15 eV below r²SCAN+rVV10's, and its conduction-band bottom 0.21 eV above r²SCAN+rVV10's, whose gap is 0.60 eV with the supercell's settings. These values leave out spin–orbit coupling, which narrows the ground state's gap by 0.21 eV. Unless it is said below, a deep level stays put while those edges move, so its depth changes by that edge's shift.", "The level (0/−1) is shallow: no deeper state of its hole was found by a search that began in PBEsol, and a hydrogen-like model with a calculated band mass of 0.31 free-electron masses binds it by roughly 0.019 eV.", "At a charge of −1, it has 4 Sb at 2.73 Å, where Ga had 4 Sb at 2.65 Å.", "With the Fermi level less than 0.16 eV below the conduction-band bottom its energy is below zero, so it would form until it had pushed the Fermi level back."]}, "run_times": {"this_property": ["Our DFT code, r²SCAN single point, 2 runs (10 atoms): 9 s (49 k-points) and 15 s (169 k-points) on 4 vCPUs (AMD EPYC).", "Our DFT code, r²SCAN single point with band energies, 3 runs (10 atoms, 100 k-points): from 14 s (bands at 7 k-points) to 27 s (bands at 55 k-points) on 4 vCPUs (AMD EPYC), summing to 57 s.", "Our DFT code, HSE06 single point with band energies (10 atoms, 64 k-points, bands at 2 k-points): 2.0 min on 16 vCPUs (AMD EPYC).", "Our DFT code, r²SCAN DFPT Γ-point phonons, permittivity and Born charges with their ground state (10 atoms, 169 k-points, further k-points of its own for the field's response): 4.4 min on 16 vCPUs (AMD EPYC).", "pydefect, finite-size charge corrections, 9 runs: 2 to 3 s each on 4 vCPUs (AMD EPYC), summing to 22 s.", "Its runs, timed or not, include those on the perfect crystal, and any on an element, but not those behind its hull of competing phases."]}}